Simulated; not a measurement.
{"formula": "Na2CaMnAl2(PO4)2(OH)2F4", "space_group": "P-1", "property": "altermagnetism and spin splitting", "method": {"name": "r²SCAN+U (U = 1.7 eV on Mn)", "program": "dft", "known_error": "Its classing of a given order agreed with a second analysis for all 137 antiferromagnets in our tests, so it is as sure as the calculated order and structure."}, "notes": ["The remaining notes are on the crystal's structure and ground state.", "In our tests on oxides of divalent Mn or Ni, the gap in r²SCAN with a U was mostly too narrow, by up to 1.8 eV.", "r²SCAN+U can choose the wrong magnetic order, or give one to a crystal that really has none."], "values": {"is_altermagnet": false, "largest_spin_moment_within_a_sphere_μB": 4.3}, "structure": {"cell": {"a": 5.438, "b": 6.825, "c": 7.137, "alpha": 89.68, "beta": 89.41, "gamma": 70.83}, "sites": [["Na", "2i", 0.0309, 0.4553, 0.7392], ["Ca", "1a", 0, 0, 0], ["Mn", "1b", 0, 0, 0.5], ["Al", "1e", 0.5, 0.5, 0], ["Al", "1h", 0.5, 0.5, 0.5], ["H", "2i", 0.4583, 0.7356, 0.2499], ["P", "2i", 0.4632, 0.1318, 0.2592], ["O", "2i", 0.2519, 0.0145, 0.7282], ["O", "2i", 0.2696, 0.0094, 0.2602], ["O", "2i", 0.3927, 0.2826, 0.4249], ["O", "2i", 0.4328, 0.2566, 0.0753], ["O", "2i", 0.4804, 0.416, 0.7511], ["F", "2i", 0.1477, 0.646, 0.9988], ["F", "2i", 0.1545, 0.6649, 0.5107]], "relaxed_in": "r²SCAN+U (U = 1.7 eV on Mn)", "starting_structure": "a calculated one from the Materials Project"}, "ground_state": {"method": "r²SCAN+U", "program": "dft", "energy_above_hull_meV_per_atom": 0, "magnetic_order": "antiferromagnetic"}, "notes_on_the_results": {"notes": ["In the calculated order, spins are opposed in all of the Mn–Mn pairs at 5.44 Å and in all at 6.82 Å. The real crystal's pattern can be another.", "It isn't an altermagnet, since a translation takes one spin's atoms to the other's, which makes the two spins' bands the same at every k-point. None of the orders that were searched is one."]}}